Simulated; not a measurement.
{"formula": "TaOs3Be8", "space_group": "P3m1", "property": "orbital make-up of the electronic states", "method": {"name": "r²SCAN, with Löwdin's projections of the states", "program": "our DFT code", "known_error": "In our tests on 61 crystals, our DFT code and VASP agreed within 0.05 eV on a centre and 1 point on a share nine times in ten, but another choice of orbitals often changes a share by 10 to 60% of itself, and typically moves a centre by 0.1 eV, or by 0.3 for an early metal's d and 0.7 for a metal's p."}, "notes": ["Our DFT code projects the states on free atoms' orbitals, made orthogonal by Löwdin's method, and our own script averages over energy, so counts and shares are approximate.", "A shell's centre is the mean energy of the middle 80% of its filled states, over all its element's atoms, and its marks are the means around their 10% and 90% points. Its count includes its share of the bonds, so a formally empty shell has one too.", "Energies are from the Fermi level, and states are counted down to −12 eV, or −17 for Ta 5d. A shell may have gaps between its marks, so its centre is a mean and needn't be a level. Weight in a distant band can pull a mark far out, and the centre too.", "Densities of states are of both spins, and are converged to about 5%, except beside narrow peaks and in dips. Those at the Fermi level are averaged over about 0.1 eV, so beside a steep edge they take in its tail.", "The rest of the states lies in shells that aren't named, such as most elements' outer s, or in no orbital, as between the atoms. Most metals' empty p shells aren't projected on, so their neighbours' counts and shares take in part of that weight.", "These states are calculated without spin–orbit coupling, which would split Os 5d and Ta 5d."], "values": {"filled_shells": {"Ta 5d": {"electrons_per_atom": 3.8, "centre_eV": -3.45, "lower_mark_eV": -6.5, "upper_mark_eV": -1.0}, "Os 5d": {"electrons_per_atom": 6.8, "centre_eV": -3.6, "lower_mark_eV": -6.2, "upper_mark_eV": -0.8}}, "states_at_the_fermi_level_per_eV_per_atom": 0.22, "mean_states_per_eV_per_atom_in_ranges_from_the_fermi_level": {"−1.5 to 0 eV": 0.31, "−0.3 to 0 eV": 0.33, "0 to 0.3 eV": 0.25, "0 to 1.5 eV": 0.31}, "shares_at_the_fermi_level_percent": {"Os 5d": 67, "Ta 5d": 11, "the rest": 23}, "states_at_the_fermi_level_per_eV_per_atom_of_its_element": {"Ta 5d": 0.29, "Os 5d": 0.59}}, "structure": {"cell": {"a": 4.382, "c": 7.175}, "sites": [["Ta", "1a", 0, 0, 0], ["Os", "1a", 0, 0, 0.3689], ["Os", "1b", "1/3", "2/3", 0.4973], ["Os", "1b", "1/3", "2/3", 0.8839], ["Be", "1c", "2/3", "1/3", 0.4403], ["Be", "1c", "2/3", "1/3", 0.9323], ["Be", "3d", 0.4962, 0.5038, 0.1988], ["Be", "3d", 0.8348, 0.1652, 0.6783]], "relaxed_in": "r²SCAN", "starting_structure": "a calculated one from the Alexandria database"}, "ground_state": {"method": "r²SCAN", "program": "our DFT code", "energy_above_hull_meV_per_atom": 0, "magnetic_order": "none"}, "notes_on_the_results": {"notes": ["Within 1.5 eV of the Fermi level the density of states, per eV and atom and averaged over about 0.1 eV, is highest (0.41) at −0.30 eV. Within 1.5 eV of the Fermi level it is lowest (0.19) at −1.10 eV."]}, "run_times": {"this_property": ["Our DFT code, r²SCAN single point with density of states (12 atoms, 405 k-points, 2,601-point k-mesh for the density of states): 23 s on 16 vCPUs (Intel Xeon)."]}}